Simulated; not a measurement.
{"formula": "Nb2RhPd", "space_group": "P4/mmm", "property": "orbital make-up of the electronic states", "method": {"name": "r²SCAN, with Löwdin's projections of the states", "program": "our DFT code", "known_error": "In our tests on 61 crystals, our DFT code and VASP agreed within 0.05 eV on a centre and 1 point on a share nine times in ten, but another choice of orbitals often changes a share by 10 to 60% of itself, and typically moves a centre by 0.1 eV, or by 0.3 for an early metal's d and 0.7 for a metal's p."}, "notes": ["Our DFT code projects the states on free atoms' orbitals, made orthogonal by Löwdin's method, and our own script averages over energy, so counts and shares are approximate.", "A shell's centre is the mean energy of the middle 80% of its filled states, over all its element's atoms, and its marks are the means around their 10% and 90% points. Its count includes its share of the bonds, so a formally empty shell has one too.", "Energies are from the Fermi level, and states are counted down to −12 eV, or −17 for Nb 4d. A shell may have gaps between its marks, so its centre is a mean and needn't be a level. Weight in a distant band can pull a mark far out, and the centre too.", "Densities of states are of both spins, and are converged to about 5%, except beside narrow peaks and in dips. Those at the Fermi level are averaged over about 0.1 eV, so beside a steep edge they take in its tail.", "The rest of the states lies in shells that aren't named, such as most elements' outer s, or in no orbital, as between the atoms. Most metals' empty p shells aren't projected on, so their neighbours' counts and shares take in part of that weight."], "values": {"filled_shells": {"Nb 4d": {"electrons_per_atom": 4.2, "centre_eV": -2.36, "lower_mark_eV": -4.9, "upper_mark_eV": -0.4}, "Rh 4d": {"electrons_per_atom": 8.1, "centre_eV": -3.13, "lower_mark_eV": -4.8, "upper_mark_eV": -1.2}, "Pd 4d": {"electrons_per_atom": 9.2, "centre_eV": -3.72, "lower_mark_eV": -5.1, "upper_mark_eV": -1.9}}, "states_at_the_fermi_level_per_eV_per_atom": 0.85, "mean_states_per_eV_per_atom_in_ranges_from_the_fermi_level": {"−1.5 to 0 eV": 0.97, "−0.3 to 0 eV": 0.81, "0 to 0.3 eV": 0.8, "0 to 1.5 eV": 0.78}, "shares_at_the_fermi_level_percent": {"Nb 4d": 66, "Rh 4d": 14, "Pd 4d": 8, "the rest": 12}, "states_at_the_fermi_level_per_eV_per_atom_of_its_element": {"Nb 4d": 1.12, "Rh 4d": 0.49, "Pd 4d": 0.26}}, "structure": {"cell": {"a": 2.818, "c": 7.995}, "sites": [["Nb", "2g", 0, 0, 0.2415], ["Rh", "1c", 0.5, 0.5, 0], ["Pd", "1d", 0.5, 0.5, 0.5]], "relaxed_in": "r²SCAN", "starting_structure": "a calculated one from the Alexandria database"}, "ground_state": {"method": "r²SCAN", "program": "our DFT code", "energy_above_hull_meV_per_atom": 29, "magnetic_order": "none"}, "notes_on_the_results": {"notes": ["Within 1.5 eV of the Fermi level the density of states, per eV and atom and averaged over about 0.1 eV, is highest (1.40) at −1.00 eV. Within 1.5 eV of the Fermi level it is lowest (0.57) at +0.80 eV."]}, "run_times": {"this_property": ["Our DFT code, r²SCAN single point with density of states (4 atoms, 845 k-points, 4,761-point k-mesh for the density of states): 20 s on 4 vCPUs (AMD EPYC)."]}}